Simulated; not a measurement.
{"formula": "Sc4PTe3", "space_group": "Cmmm", "property": "electric field gradients and quadrupole couplings", "method": {"name": "r²SCAN", "program": "dft", "known_error": "In our tests on 74 crystals, 83 quadrupole couplings of various elements lay typically 10% from the measured ones, and within 25% four times in five, though small ones can be far off."}, "notes": ["The gradients are for atoms at rest. Vzz is the tensor's principal value of largest size. A coupling is the size of eQVzz/h, for the isotope's tabulated quadrupole moment Q (Stone, IAEA, INDC(NDS)-0833, 2021). A site's number counts its element's sites in the structure's order.", "Spin–orbit coupling is left out, which can move the gradients at and beside Te. In our tests it moved some heavy elements' by next to nothing, and Bi's in Bi₂Se₃ by over half."], "caution": "Some of these results are doubtful; see the notes after them.", "values": {"sites": {"Sc1": {"Vzz_1e21_V_per_m2": 0.64, "asymmetry": 0.26, "Vzz_axis": "along b (towards a neighbouring Te)", "isotope": "45Sc", "quadrupole_coupling_size_MHz": 3.41, "highest_NQR_line_MHz": 0.726}, "Sc2": {"Vzz_1e21_V_per_m2": -1.29, "asymmetry": 0.26, "Vzz_axis": "along b (towards a neighbouring P)", "isotope": "45Sc", "quadrupole_coupling_size_MHz": 6.87, "highest_NQR_line_MHz": 1.46}, "P": {"Vzz_1e21_V_per_m2": -0.81, "asymmetry": 0.04}, "Te1": {"Vzz_1e21_V_per_m2": -4.75, "asymmetry": 0.56}, "Te2": {"Vzz_1e21_V_per_m2": 4.48, "asymmetry": 0.9}}}, "structure": {"cell": {"a": 8.243, "b": 11.539, "c": 4.006}, "sites": [["Sc", "4g", 0.289, 0, 0], ["Sc", "4j", 0, 0.2767, 0.5], ["P", "2c", 0.5, 0, 0.5], ["Te", "2d", 0, 0, 0.5], ["Te", "4e", 0.25, 0.25, 0]], "relaxed_in": "r²SCAN", "starting_structure": "a calculated one from the Alexandria database"}, "ground_state": {"method": "r²SCAN", "program": "dft", "energy_above_hull_meV_per_atom": 44, "magnetic_order": "none"}, "notes_on_the_results": {"notes": ["At P, Te1 and Te2, a coarser mesh of k-points may change the gradient by up to a quarter, or by 0.04 × 10²¹ V/m² where it is small.", "Where the asymmetry is near 1, Vzz's sign and axis say little."]}, "run_times": {"this_property": ["r²SCAN single point with electric field gradients, 2 runs (8 atoms): 11 s (960 k-points) and 21 s (2,000 k-points) on 16 vCPUs (AMD EPYC)."]}}